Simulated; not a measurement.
{"formula": "RbSnP", "space_group": "P6_3mc", "property": "Bader charges", "method": {"name": "r²SCAN+rVV10, with Bader's analysis of the density", "program": "our DFT code", "known_error": "In our tests on over 100 crystals, our DFT code's and VASP's mean charges of an element differed by 0.01 e in the median, and by about 0.3 e at most, in perchlorates, where our DFT code's match a calculation with all the electrons."}, "notes": ["A Bader charge is not an oxidation state: in a salt it's usually smaller, and in an alloy it also counts how the atoms share the space.", "Our own script averages the atoms' charges, and gives any maximum of the density on a bond between two like atoms of a non-metal or metalloid to those atoms.", "The values leave out spin–orbit coupling."], "caution": "The crystal's structure or ground state is in some doubt; see the notes after the results.", "structure": {"cell": {"a": 4.024, "c": 13.229}, "sites": [["Rb", "2b", "1/3", "2/3", 0], ["Sn", "2a", 0, 0, 0.2263], ["P", "2b", "1/3", "2/3", 0.3207]], "relaxed_in": "r²SCAN+rVV10", "starting_structure": "a calculated one, made by putting other elements into a structure from the Materials Project or the Crystallography Open Database and relaxing it with the learned potential PET-OMat"}, "values": {"mean_charges_e": {"Rb": 0.72, "Sn": 0.38, "P": -1.11}, "mean_basin_volumes_Å3": {"Rb": 28.9, "Sn": 33.0, "P": 30.8}}, "ground_state": {"method": "r²SCAN+rVV10", "program": "our DFT code", "energy_above_hull_meV_per_atom": 0, "magnetic_order": "none"}, "notes_on_the_results": {"notes": ["The remaining notes are on the crystal's structure and ground state.", "At its size, the gap in r²SCAN+rVV10 is typically 20 to 40% too narrow, by our tests, and can be under half the real one."]}, "run_times": {"this_property": ["Our DFT code, r²SCAN+rVV10 single point with Bader charges (6 atoms, 243 k-points): 11 s on 4 vCPUs (AMD EPYC)."]}}